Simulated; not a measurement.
{"material": "amorphous SiO₂/largely crystalline HfO₂ with an oxide layer of 50% C and 50% Y", "family": "dipole layers between amorphous silica and largely crystalline hafnia", "design": {"dopant": "Y", "codopant": "C", "share": 50}, "added_cations_1e14_per_cm2": {"C": 3.63, "Y": 3.63}, "method": "Learned potentials made this structure. NEP89 quenched the two films, and PET-MAD relaxed them, and then, with every mass set to 25 u, melted the middle of the stack at 5000 K, held it at 3200 K for 4.5 ps, cooled it to 1400 K in 9 ps and then to 100 K, and relaxed it. r²SCAN at 500 eV (PAW, Γ point, dipole correction) then relaxed it for up to 12 steps, towards 0.12 eV/Å. Atoms tagged 0 stayed where the potentials put them, and those tagged 2 moved as one body. The undoped stacks' and crystalline oxides' values were calculated beforehand in the DFT code, with the same PAW files. A threshold shift is the vacuum step of a blank, which is the same stack with a layer of HfO₂, less this stack's. In trials with C alone, no chain of bonds joined the silica to the hafnia in 12 of 16 cells. The shift of such a cell is that of two separate faces with the oxide between them, and not of a bonded gate stack. About half of the carbon was free CO₂.", "check_against_measurements": "This method missed its check: for six elements, differences between mean shifts were 0.32 V off, where 0.25 was allowed and predicting no change gives 0.44. That supports a large change's direction, and not its size. The other quantities are unchecked. No measured shift was compared for C. Measured with Y alone, in other stacks: −0.14 V for 0.1 nm of its oxide, and −0.22 V for 0.7 nm (Zheng et al., IEEE Transactions on Electron Devices, 2022).", "limits": "There is no silicon channel, gate metal or fixed charge, and the layer was put at the interface by hand. The potentials have no explicit long-range electrostatics. PET-MAD's energies favour large dipoles more than r²SCAN's do, so it probably exaggerates differences between layers. The slab's free faces can set its gap. The melt's height is fixed by an assumed volume for each oxide, which the added thickness mostly repeats.", "note": "This is one small glass. Its step scatters from glass to glass by 0.6 to 1.2 V, depending on the layer, so only the mean of many is a prediction. A state's shares are as the DFT code divides it among the atoms, and another division would give other shares.", "zero_of_the_shifts": "The blank only adds HfO₂ to HfO₂, which should shift nothing, yet its vacuum step lies 0.26 ± 0.05 V from that of the stack with no layer, for an unknown cause. So the zero of these shifts is unsure by about that much, and those from the blank were mostly more negative than the measured ones.", "threshold_shift_of_all_cells_V": {"mean": -0.481, "standard_error": 0.088, "cells": 124, "mean_from_the_stack_with_no_layer": -0.215}, "r2SCAN": {"vacuum_step_hafnia_less_silica_eV": -0.227, "slab_gap_eV": 4.176, "highest_filled_state_shares": {"Si": 0.0, "O": 0.96, "Hf": 0.04, "Y": 0.0, "C": 0.0}, "lowest_empty_state_shares": {"Si": 0.28, "O": 0.66, "Hf": 0.01, "Y": 0.01, "C": 0.04}, "threshold_shift_V": -2.078, "largest_force_left_eV_per_angstrom": 0.114, "dopants": {"C": {"effective_coordination_number": 2.63, "oxygen_bond_angstrom": 1.246, "share_of_its_oxygens_on_Si": 0.18, "share_of_its_oxygens_on_Hf": 0.36}, "Y": {"effective_coordination_number": 5.6, "oxygen_bond_angstrom": 2.265, "share_of_its_oxygens_on_Si": 0.15, "share_of_its_oxygens_on_Hf": 0.75}}, "Si_O_Si_bridges": 44, "oxygens_on_one_Si": 7, "O_O_bonds": 0}, "structure_from_the_learned_potentials": {"cell_angstrom": [10.5, 10.5, 30.0], "elements": "Si O Si Si Si O O Si O O Si O O O O O Si O Si O O O O Si O Si Si O O O O Si O O O Si Si Si O O O Si Si Si Si O Si O O O O O O Si O O Si O O O O O O O O O Si O O Si O O Hf Hf O O O O Hf O Hf O O O O O O O Hf O O O O Hf Hf O O O Hf Hf O O Hf Hf O O O Hf O O O O O O O Hf Hf O Hf O O O O O O O O Hf O Hf O Hf Hf O O Hf O Hf O Hf O Hf Hf O O Y O O O O C Y O O Y O C O O O O O O Y C C", "tags": "0001010000011000011101010110001101000011101101101010110000110100111010112122212111221112112122221221222122112211222122111122111212112112212211111111111111111111111111", "positions_angstrom": [[4.517, 4.554, 6.346], [3.075, 4.313, 7.039], [4.161, 9.939, 6.363], [8.258, 8.204, 12.892], [8.043, 7.101, 6.428], [4.275, 0.484, 10.398], [4.951, 3.144, 5.689], [3.866, 0.668, 8.844], [1.1, 3.578, 8.706], [8.564, 9.489, 8.794], [5.426, 1.963, 6.706], [9.333, 0.286, 10.983], [9.228, 1.498, 13.443], [9.339, 2.092, 8.434], [1.422, 2.11, 6.598], [8.844, 5.83, 5.832], [1.598, 0.598, 7.179], [7.678, 9.44, 13.765], [4.175, 9.844, 11.577], [9.872, 8.12, 13.028], [9.036, 8.365, 6.49], [2.859, 10.121, 12.477], [6.899, 2.22, 7.272], [5.988, 6.656, 13.832], [2.257, 0.732, 8.657], [4.677, 6.801, 10.936], [9.07, 9.299, 10.329], [7.51, 6.721, 7.926], [4.508, 1.939, 8.06], [8.569, 0.456, 6.537], [9.845, 6.077, 11.34], [0.159, 7.436, 11.768], [5.689, 4.797, 7.452], [1.617, 7.0, 12.279], [2.621, 10.382, 6.143], [6.006, 6.187, 8.225], [9.541, 4.578, 6.547], [8.461, 1.982, 7.052], [5.508, 8.112, 14.472], [5.706, 6.27, 9.801], [10.48, 8.462, 10.503], [9.264, 9.726, 7.327], [2.14, 0.909, 13.221], [2.424, 5.564, 12.147], [1.624, 3.633, 7.153], [1.049, 1.388, 12.012], [9.999, 1.107, 12.168], [5.227, 0.574, 5.891], [7.986, 8.532, 11.288], [0.638, 4.596, 6.288], [3.386, 5.821, 10.863], [5.017, 7.252, 7.504], [10.499, 5.716, 17.542], [6.07, 9.567, 14.007], [9.304, 4.631, 8.181], [4.519, 5.859, 5.354], [5.155, 7.275, 5.877], [0.322, 10.137, 7.372], [5.353, 6.542, 12.36], [5.442, 10.021, 12.582], [6.736, 7.377, 5.494], [3.211, 5.065, 13.432], [4.384, 8.617, 5.456], [4.37, 9.854, 8.002], [7.584, 6.855, 13.475], [9.689, 3.496, 10.677], [10.222, 4.575, 11.795], [8.979, 3.137, 6.031], [5.976, 2.432, 14.835], [10.008, 3.449, 9.066], [4.233, 8.372, 10.876], [9.458, 4.311, 13.236], [3.65, 2.845, 23.125], [0.179, 2.034, 19.092], [8.893, 1.434, 22.64], [3.652, 1.473, 24.6], [1.903, 3.963, 22.823], [3.67, 8.412, 20.981], [0.151, 2.848, 23.121], [5.282, 8.847, 18.934], [5.392, 9.778, 20.689], [1.921, 0.89, 18.986], [5.399, 1.434, 22.639], [3.648, 6.732, 24.57], [1.311, 4.425, 11.816], [8.405, 6.089, 19.429], [9.101, 8.811, 18.83], [1.905, 9.219, 22.811], [7.213, 2.288, 19.201], [3.217, 2.078, 13.515], [7.151, 4.293, 24.644], [0.164, 3.15, 20.972], [3.647, 4.29, 24.646], [0.154, 8.103, 23.092], [5.399, 5.441, 24.209], [8.899, 3.96, 22.829], [7.262, 6.403, 17.112], [3.656, 9.529, 24.63], [8.903, 0.178, 24.217], [1.859, 4.536, 20.748], [5.398, 3.961, 22.833], [0.153, 4.293, 24.638], [7.153, 8.099, 23.096], [3.512, 2.029, 19.487], [0.15, 6.733, 24.563], [5.396, 6.688, 22.617], [5.297, 1.853, 18.771], [8.956, 4.623, 20.735], [5.408, 9.217, 22.814], [1.903, 6.692, 22.613], [9.146, 3.615, 18.989], [3.698, 3.742, 16.096], [7.148, 1.475, 24.601], [0.155, 9.53, 24.63], [0.152, 1.474, 24.59], [8.883, 10.074, 20.59], [3.655, 8.1, 23.093], [7.148, 6.733, 24.572], [4.272, 3.591, 14.257], [7.018, 0.478, 20.507], [7.331, 3.279, 20.925], [6.935, 3.755, 17.74], [8.895, 6.689, 22.614], [7.157, 9.53, 24.635], [8.852, 1.041, 18.97], [3.511, 3.271, 21.023], [0.117, 8.547, 20.993], [1.902, 5.441, 24.202], [0.147, 5.634, 20.82], [7.148, 2.846, 23.126], [0.265, 2.431, 17.07], [6.96, 7.518, 18.872], [8.9, 5.44, 24.204], [2.41, 6.141, 19.828], [7.177, 8.428, 20.858], [5.406, 0.178, 24.218], [1.906, 1.436, 22.638], [8.597, 4.964, 17.442], [8.903, 9.218, 22.812], [1.906, 0.179, 24.215], [1.952, 3.51, 18.948], [1.877, 9.844, 20.492], [3.666, 7.382, 18.96], [3.711, 0.424, 20.68], [6.862, 2.161, 10.79], [1.708, 4.48, 16.877], [0.144, 0.487, 20.609], [1.228, 0.525, 14.469], [7.639, 1.338, 15.834], [1.967, 8.629, 18.917], [8.717, 9.262, 17.588], [9.958, 1.067, 15.581], [3.327, 6.228, 17.325], [5.526, 3.457, 12.166], [0.302, 7.146, 19.266], [9.592, 9.737, 16.837], [6.194, 2.792, 11.479], [5.421, 6.271, 19.032], [0.568, 4.406, 14.799], [5.615, 5.379, 14.737], [8.908, 4.419, 15.379], [5.823, 0.229, 15.123], [7.503, 9.064, 17.358], [5.304, 5.178, 17.028], [6.536, 1.386, 15.27], [9.848, 4.395, 14.529]]}, "structure_after_r2SCAN": {"cell_angstrom": [10.5, 10.5, 30.0], "elements": "Si O Si Si Si O O Si O O Si O O O O O Si O Si O O O O Si O Si Si O O O O Si O O O Si Si Si O O O Si Si Si Si O Si O O O O O O Si O O Si O O O O O O O O O Si O O Si O O Hf Hf O O O O Hf O Hf O O O O O O O Hf O O O O Hf Hf O O O Hf Hf O O Hf Hf O O O Hf O O O O O O O Hf Hf O Hf O O O O O O O O Hf O Hf O Hf Hf O O Hf O Hf O Hf O Hf Hf O O Y O O O O C Y O O Y O C O O O O O O Y C C", "tags": "0001010000011000011101010110001101000011101101101010110000110100111010112122212111221112112122221221222122112211222122111122111212112112212211111111111111111111111111", "positions_angstrom": [[4.517, 4.554, 6.346], [3.075, 4.313, 7.039], [4.161, 9.939, 6.363], [8.276, 8.262, 12.87], [8.043, 7.101, 6.428], [4.322, 0.534, 10.377], [4.951, 3.144, 5.689], [3.866, 0.668, 8.844], [1.1, 3.578, 8.706], [8.564, 9.489, 8.794], [5.426, 1.963, 6.706], [9.316, 0.412, 10.879], [9.256, 1.731, 13.249], [9.339, 2.092, 8.434], [1.422, 2.11, 6.598], [8.844, 5.83, 5.832], [1.598, 0.598, 7.179], [7.707, 9.5, 13.747], [4.205, 9.862, 11.522], [9.885, 8.115, 12.987], [9.036, 8.365, 6.49], [2.868, 10.142, 12.379], [6.899, 2.22, 7.272], [5.985, 6.724, 13.771], [2.257, 0.732, 8.657], [4.667, 6.862, 10.876], [9.088, 9.393, 10.322], [7.51, 6.721, 7.926], [4.508, 1.939, 8.06], [8.569, 0.456, 6.537], [9.885, 6.174, 11.146], [0.174, 7.513, 11.691], [5.689, 4.797, 7.452], [1.628, 7.066, 12.191], [2.621, 10.382, 6.143], [6.006, 6.187, 8.225], [9.541, 4.578, 6.547], [8.461, 1.982, 7.052], [5.535, 8.159, 14.462], [5.73, 6.276, 9.796], [10.52, 8.606, 10.489], [9.264, 9.726, 7.327], [2.149, 0.967, 13.046], [2.411, 5.626, 12.044], [1.624, 3.633, 7.153], [1.095, 1.45, 11.802], [10.03, 1.294, 11.992], [5.227, 0.574, 5.891], [8.016, 8.625, 11.276], [0.638, 4.596, 6.288], [3.382, 5.88, 10.765], [5.017, 7.252, 7.504], [10.424, 5.882, 17.228], [6.091, 9.606, 13.976], [9.304, 4.631, 8.181], [4.519, 5.859, 5.354], [5.155, 7.275, 5.877], [0.322, 10.137, 7.372], [5.308, 6.678, 12.315], [5.472, 9.982, 12.522], [6.736, 7.377, 5.494], [3.178, 5.126, 13.331], [4.384, 8.617, 5.456], [4.37, 9.854, 8.002], [7.575, 6.908, 13.395], [9.676, 3.506, 10.656], [10.213, 4.685, 11.672], [8.979, 3.137, 6.031], [5.97, 2.499, 14.576], [10.008, 3.449, 9.066], [4.234, 8.428, 10.746], [9.381, 4.482, 13.057], [3.574, 2.876, 22.751], [0.112, 2.174, 18.768], [8.817, 1.465, 22.266], [3.576, 1.504, 24.226], [1.826, 3.994, 22.449], [3.595, 8.516, 20.614], [0.075, 2.879, 22.746], [5.21, 8.986, 18.578], [5.317, 9.889, 20.361], [1.831, 1.014, 18.626], [5.322, 1.465, 22.265], [3.572, 6.764, 24.196], [1.296, 4.498, 11.684], [8.298, 6.213, 19.115], [8.999, 8.915, 18.485], [1.829, 9.25, 22.437], [7.156, 2.395, 18.844], [3.23, 2.134, 13.313], [7.074, 4.324, 24.27], [0.105, 3.26, 20.632], [3.571, 4.322, 24.271], [0.077, 8.134, 22.717], [5.322, 5.472, 23.835], [8.822, 3.991, 22.454], [7.157, 6.531, 16.803], [3.58, 9.56, 24.255], [8.827, 0.209, 23.843], [1.791, 4.664, 20.417], [5.322, 3.992, 22.459], [0.076, 4.324, 24.264], [7.077, 8.13, 22.722], [3.438, 2.159, 19.088], [0.073, 6.764, 24.189], [5.32, 6.719, 22.243], [5.222, 2.047, 18.366], [8.875, 4.748, 20.425], [5.331, 9.248, 22.44], [1.826, 6.724, 22.239], [9.087, 3.749, 18.677], [3.658, 3.772, 15.925], [7.071, 1.506, 24.227], [0.078, 9.561, 24.255], [0.076, 1.505, 24.216], [8.815, 10.198, 20.259], [3.578, 8.131, 22.719], [7.071, 6.764, 24.198], [4.254, 3.64, 14.116], [6.936, 0.583, 20.108], [7.259, 3.374, 20.564], [6.903, 3.875, 17.413], [8.818, 6.72, 22.24], [7.081, 9.561, 24.261], [8.805, 1.158, 18.606], [3.432, 3.353, 20.653], [0.043, 8.669, 20.638], [1.826, 5.472, 23.828], [0.073, 5.743, 20.442], [7.071, 2.878, 22.752], [0.211, 2.599, 16.755], [6.873, 7.668, 18.535], [8.824, 5.472, 23.83], [2.336, 6.258, 19.453], [7.093, 8.536, 20.51], [5.329, 0.21, 23.844], [1.83, 1.467, 22.264], [8.525, 5.126, 17.189], [8.826, 9.249, 22.438], [1.83, 0.21, 23.841], [1.872, 3.647, 18.614], [1.804, 9.986, 20.143], [3.581, 7.533, 18.611], [3.655, 0.544, 20.269], [6.849, 2.322, 10.593], [1.66, 4.688, 16.607], [0.07, 0.61, 20.267], [1.196, 0.61, 14.262], [7.619, 1.462, 15.643], [1.891, 8.774, 18.565], [8.65, 9.359, 17.238], [9.93, 1.193, 15.36], [3.264, 6.357, 16.981], [5.485, 3.609, 11.956], [0.239, 7.286, 18.929], [9.548, 9.806, 16.498], [6.17, 2.948, 11.28], [5.334, 6.415, 18.749], [0.509, 4.67, 14.569], [5.59, 5.4, 14.582], [8.852, 4.522, 15.178], [5.791, 0.326, 15.006], [7.438, 9.183, 16.975], [5.239, 5.248, 16.846], [6.516, 1.479, 15.084], [9.787, 4.574, 14.336]]}, "run_times": ["melt and quench of 2 cells with the learned potential PET-MAD, 64 runs (166 atoms): 2,106 to 6,745 s each on 4 vCPUs (AMD EPYC, Intel Xeon).", "r²SCAN relaxation, 125 runs (166 atoms): 161 to 999 s each on 16 vCPUs (AMD EPYC, Intel Xeon).", "HSE06 single point, 4 runs (166 atoms): 435 to 1,223 s each on 16 vCPUs (AMD EPYC, Intel Xeon)."]}